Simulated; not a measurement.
{"formula": "CaAuGa", "space_group": "Imm2", "property": "optical response and colour of a metal", "method": {"name": "r²SCAN", "program": "dft", "known_error": "In our tests on 21 metals, its reflectance near 633 nm missed the measured one by 4 percentage points in the median, but by 19 to 28 in copper, TiN and AuAl₂, and in an earlier test by 38 in VN."}, "notes": ["The spectrum is that of independent particles, without local fields or spin–orbit coupling. The free electrons' damping isn't calculated, but taken as 0.1 eV. The transitions between bands are smeared by 0.1 eV, and their lifetimes, which would smooth peaks and dips, are left out.", "A reflectance is a flat surface's at normal incidence, and the colour is that of its mirror reflection in daylight. They and ε are means over polarisations. The film is free-standing and has that mean ε, and the sunlight is AM1.5G. The sphere is far smaller than the wavelength, and a value for a range is a mean over photon energy.", "r²SCAN puts the filled d bands of Au too high, so any transitions from them begin too low, in a true metal by some tenths of an eV.", "The lowest plasmon is taken as the first energy at which ε₁ rises through zero with an ε₂ under 2, or under 5 if that zero is sharp. The strongest peak of energy loss can lie far higher. Over 8 eV ε₁ often grazes zero, so the plasmon can be many eV wide, and another zero could have counted. Its energy hasn't been tested against measurement."], "values": {"unscreened_plasma_energy_of_free_electrons_eV": 4.14, "least_unscreened_plasma_energy_over_polarisations_eV": 2.59, "polarisation_of_plasmon_and_onset": "along a", "lowest_plasmon_eV": 12.26, "interband_onset_eV": null, "reflectance_percent": {"450 nm": 56, "550 nm": 59, "633 nm": 57, "650 nm": 57}, "permittivity_at_633_nm": {"ε1": -2.7, "ε2": 19}, "interband_ε2": {"0.5 eV": 36, "0.75 eV": 19, "1 eV": 20, "1.25 eV": 32, "1.5 eV": 27, "2 eV": 19, "3 eV": 8.9, "5 eV": 5.8}, "plasmonic_quality_−ε1/ε2_at_633_nm": 0.15, "colour_CIELAB": {"L*": 81, "a*": -2, "b*": 2, "C*": 2}, "sunlight_absorbed_by_an_opaque_piece_percent": 41, "daylight_through_a_10_nm_film_percent": 25, "width_of_hyperbolic_range_eV": 0.0, "absorption_of_a_small_sphere_in_water_um2_per_um3": {"400 to 700 nm": 20, "700 to 1350 nm": 4.5}, "mean_interband_ε2_from_800_to_2500_nm": 25}, "structure": {"cell": {"a": 4.523, "b": 7.376, "c": 7.679}, "sites": [["Ca", "2a", 0, 0, 0], ["Ca", "2b", 0, 0.5, 0.0925], ["Au", "4d", 0, 0.2123, 0.3841], ["Ga", "4d", 0, 0.3162, 0.7132]], "relaxed_in": "r²SCAN", "starting_structure": "a guess, made by putting other elements into another crystal's structure, and relaxing or resizing it with learned potentials"}, "ground_state": {"method": "r²SCAN", "program": "dft", "energy_above_hull_meV_per_atom": 0, "magnetic_order": "none"}, "notes_on_the_results": {"notes": ["The free electrons' plasma energy is 4.14 eV (5.2 along a, 2.6 along b and 4.2 along c). The plasmon is given for light polarised along a, where the crystal conducts best. That polarisation's ε₁ first rises through zero at 3.52 eV, but with an ε₂ of 4.7 that is too damped to count as a plasmon. With such a loss a zero counts only if its width is under a fifth of its energy, and this one's width is 0.96 eV. The lowest zero that is sharp, or has little loss, is the plasmon at 12.26 eV.", "Up to 8 eV, the mean ε₂ of the transitions between bands has a local peak of 32 at 1.3 eV. For light polarised along a, the ε₂ of the transitions between bands is already over 1 at 0.3 eV, the lowest energy that is looked at, so no onset is given. A clear window, in which it stays under 1 just above the plasmon, is looked for only where the plasmon lies under 5 eV.", "At 633 nm, by axis, ε is −3.2 + 17i along a, 2.1 + 22i along b and −7.2 + 18i along c. Depending on the polarisation, it reflects 55% along a, 54% along b and 61% along c, a contrast of 7 points.", "The absorption of a small sphere of it in water has no strong, clear peak between 0.5 and 5 eV, but rises to 82 μm² per μm³ by 5 eV. The sphere's plasmon needs ε₁ near −3.5 and a small ε₂.", "From 0.63 eV to 2.14 eV, ε₁ is negative for one polarisation and positive for another, and that is the widest of several such stretches. But to count as hyperbolic it has to be larger in size than ε₂ in both, and no such range is 0.05 eV wide. Within that stretch it comes nearest at 0.84 eV, where ε is −13 + 29i along a, 9.4 + 12i along b and −17 + 21i along c."]}, "run_times": {"this_property": ["r²SCAN single point with independent-particle optics (6 atoms, 500 k-points, 250-point k-mesh for the optics, 90 bands, k·p interpolation between the k-points): 85 s on 4 vCPUs (AMD EPYC)."]}}